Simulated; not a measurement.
{"formula": "PuRu2Sn", "space_group": "Fm-3m", "property": "band gap", "method": {"name": "HSE06, without phonons or spin–orbit coupling", "program": "dft", "known_error": "In our tests HSE06 closed several narrow gaps, of up to 0.3 eV, and an optical one of 0.75 eV. A zero can also be false where the real crystal has a lower symmetry."}, "notes": ["The remaining notes are on the crystal's structure and ground state.", "A partly filled 5f shell has several states in r²SCAN, and a calculation can end in one that is up to 0.1 eV per atom above the lowest, with another gap and another ranking of the magnetic orders. In our tests, r²SCAN's volumes for metals with moments on plutonium ran from 6% too small to 10% too large.", "The ground state's moments on plutonium are the spins alone, without the orbital moments that spin–orbit coupling brings. The real moments on plutonium, and their order, may be quite different, and in many such metals they vanish.", "DFT can miss strong correlation in the 5f bands of plutonium, so the real states at the Fermi level may be quite different.", "r²SCAN can give a metal moments that are too large, or that the real one lacks, and can choose the wrong order."], "caution": "Some of these results are doubtful; see the notes after them.", "values": {"band_gap_eV": 0.0}, "structure": {"cell": {"a": 6.595}, "sites": [["Pu", "4a", 0, 0, 0], ["Ru", "8c", 0.25, 0.25, 0.25], ["Sn", "4b", 0.5, 0.5, 0.5]], "relaxed_in": "r²SCAN", "starting_structure": "a calculated one from the Alexandria database"}, "ground_state": {"method": "r²SCAN", "program": "dft", "energy_above_hull_meV_per_atom": 39, "band_gap_eV": 0.0, "band_gap_with_spin_orbit_eV": 0.0, "magnetic_order": "ferromagnetic", "kind_of_order_is_decided_in_this_method": false}, "notes_on_the_results": {"notes": ["Neither spin has a gap at the Fermi level in HSE06.", "HSE06's state is the lower of two that were found with the d or f orbitals filled differently, by 2 meV per atom.", "The remaining notes are on the crystal's structure and ground state.", "The magnetic order is undecided, since the states that were compared may fill their orbitals differently."]}, "run_times": {"this_property": ["HSE06 single point with band energies, 4 runs (4 atoms, 6×6×6 k-mesh, bands at 7 k-points, spin-polarised): 66 s to 7.3 min each on 16 vCPUs, summing to 12 min.", "PBEsol+U single point, 3 runs (4 atoms, 4×4×4 k-mesh, spin-polarised): 5 to 8 s each on 4 vCPUs (Intel Xeon), summing to 19 s.", "PBEsol+U search for the lowest filling of the orbitals (4 atoms, 4×4×4 k-mesh, spin-polarised, light settings): 48 s on 4 vCPUs (Intel Xeon).", "Together these used 3.1 vCPU-hours."]}}